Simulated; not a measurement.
{"formula": "La2Rh4CuSn3", "space_group": "P-4m2", "property": "relaxed structure and formation energy", "method": {"name": "r²SCAN", "program": "dft", "known_error": "On alloys and other crystals with few anions or none in our tests, it missed measured formation enthalpies by 0.05 eV per atom and volumes by 1.5% on average. Its competing phases and elements may have used any of our builds. Put on one zero, their energies agreed within 0.13 meV per atom in nine of ten, but about one magnetic run in fifty ended in another state."}, "notes": ["A learned potential took the relaxation's first steps, and DFT finished it. No distortion of lower symmetry was looked for, except any that an order of spins or orbitals brings, so the crystal may be unstable against one.", "The values with spin–orbit coupling rest on a further run, with no atom moved. All the others leave it out.", "The hull is built from a list of measured and predicted phases of these elements, in the same method. Most of those were relaxed by a learned potential and then loosely by DFT, which in a few left the potential's cell as it was.", "In our tests the cohesive energies of 22 transition metals missed by 0.4 eV per atom on average, and a compound carries its elements' errors in proportion.", "The states at the Fermi level are averaged over about 0.1 eV.", "A label such as Rh1 counts that element's sites, in the structure's order.", "The formation energy is relative to double hcp La, fcc Rh, fcc Cu and grey Sn.", "Our list of phases has no other structure of this formula, so none was compared.", "r²SCAN puts grey tin, the reference for Sn, about 0.1 eV per atom too far below white tin, the metal (against the real difference in Mehl et al., arXiv:2010.07168). So a metal's formation energy can be about 0.1 eV too high for each Sn atom, as our fit to measured intermetallics also finds, with a wide scatter. That changes its energy above the hull only where elemental Sn is a competing phase."], "structure": {"cell": {"a": 4.366, "c": 10.96}, "sites": [["La", "2g", 0, 0.5, 0.2601], ["Rh", "1a", 0, 0, 0], ["Rh", "1b", 0.5, 0.5, 0], ["Rh", "2g", 0, 0.5, 0.6319], ["Cu", "1c", 0.5, 0.5, 0.5], ["Sn", "1d", 0, 0, 0.5], ["Sn", "2g", 0, 0.5, 0.8706]], "relaxed_in": "r²SCAN", "before_relaxation": {"source": "a calculated one from the Alexandria database", "space_group": "P-4m2", "cell": {"a": 4.384, "c": 11.111}, "sites": [["La", "2g", 0, 0.5, 0.2613], ["Rh", "1a", 0, 0, 0], ["Rh", "1b", 0.5, 0.5, 0], ["Rh", "2g", 0, 0.5, 0.6337], ["Cu", "1c", 0.5, 0.5, 0.5], ["Sn", "1d", 0, 0, 0.5], ["Sn", "2g", 0, 0.5, 0.8702]]}}, "values": {"formation_energy_eV_per_atom": -0.692, "energy_above_hull_meV_per_atom": 46, "cohesive_energy_eV_per_atom": 5.02, "band_gap_eV": 0.0, "states_at_fermi_level_per_eV_per_atom": 0.51, "unenhanced_sommerfeld_coefficient_mJ_per_K2_per_mol_of_atoms": 1.2, "density_g_per_cm3": 8.82, "volume_Å3_per_atom": 20.89, "magnetic_order": "none", "formation_energy_with_spin_orbit_eV_per_atom": -0.691, "band_gap_with_spin_orbit_eV": 0.0, "states_at_fermi_level_with_spin_orbit_per_eV_per_atom": 0.52, "dimensions_of_bonding": 3, "is_polar": false, "nearest_neighbours_Å": {"Rh–Sn": 2.6, "Rh–Cu": 2.62, "La–Rh": 3.31}, "neighbours": {"La": "8 Rh (4 at 3.31 and 4 at 3.59 Å), 6 Sn (4 at 3.40 and 2 at 3.42 Å) and 2 Cu at 3.42 Å", "Rh1 and Rh2": "4 Sn at 2.60 Å, 4 Rh at 3.09 Å and 4 La at 3.59 Å", "Rh3": "3 Sn at 2.62 Å, 2 Cu at 2.62 Å and 4 La at 3.31 Å", "Cu": "4 Rh at 2.62 Å, 4 Sn at 3.09 Å and 4 La at 3.42 Å [distorted cuboctahedron]", "Sn1": "4 Rh at 2.62 Å, 4 Cu at 3.09 Å and 4 La at 3.42 Å [distorted cuboctahedron]", "Sn2": "5 Rh (4 at 2.60 and 1 at 2.62 Å) and 4 La at 3.40 Å"}, "lowest_mixture_of_other_formulas": [{"formula": "LaRh3Sn2", "space_group": "P6mm", "share_of_atoms": 0.6, "formation_energy_eV_per_atom": -0.762, "structure_is_by_analogy": true}, {"formula": "LaRhSn", "space_group": "P-62m", "share_of_atoms": 0.3, "formation_energy_eV_per_atom": -0.937, "structure_is_from": "the Materials Project"}, {"formula": "Cu", "share_of_atoms": 0.1}], "energy_above_that_mixture_meV_per_atom": 46}, "notes_on_the_results": {"notes": ["No lower state came from starting with parallel or opposed spins."]}, "run_times": {"relaxation_and_ground_state": ["The learned potential PET-MAD, first guess at the structure, which DFT may not use (10 atoms): 7 s on 4 vCPUs (AMD EPYC).", "r²SCAN single point, 9 runs: from 11 s (10 atoms, 144 k-points, light settings) to 69 s (20 atoms, 72 k-points, spin-polarised, light settings) on 4 vCPUs (Intel Xeon), summing to 5.2 min.", "r²SCAN single point, 2 runs (20 atoms, 72 k-points, spin-polarised, light settings): 37 to 46 s each on 16 vCPUs (Intel Xeon).", "r²SCAN relaxation (10 atoms, 196 k-points, 6 steps): 18 s on 16 vCPUs (Intel Xeon).", "r²SCAN single point with band energies (10 atoms, 256 k-points, bands at 121 k-points): 18 s on 16 vCPUs (Intel Xeon).", "r²SCAN single point with density of states (10 atoms, 147 k-points, 1,176-point k-mesh for the density of states): 12 s on 16 vCPUs (Intel Xeon).", "r²SCAN+SOC single point with density of states (10 atoms, 147 k-points, 1,176-point k-mesh for the density of states): 41 s on 16 vCPUs (Intel Xeon).", "Together these used 67 vCPU-minutes."]}}